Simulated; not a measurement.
{"formula": "HfTiRu2", "space_group": "Fm-3m", "property": "Bader charges", "method": {"name": "r²SCAN, with Bader's analysis of the density", "program": "our DFT code", "known_error": "In our tests on over 100 crystals, our DFT code's and VASP's mean charges of an element differed by 0.01 e in the median, and by about 0.3 e at most, in perchlorates, where our DFT code's match a calculation with all the electrons."}, "notes": ["A Bader charge is not an oxidation state: in a salt it's usually smaller, and in an alloy it also counts how the atoms share the space.", "Our own script averages the atoms' charges, and gives any maximum of the density on a bond between two like atoms of a non-metal or metalloid to those atoms.", "Electrons between the atoms, as in an electride, count as an atom's unless the density has a maximum there.", "The values leave out spin–orbit coupling."], "values": {"mean_charges_e": {"Hf": 1.56, "Ti": 1.45, "Ru": -1.51}, "mean_basin_volumes_Å3": {"Hf": 12.4, "Ti": 9.6, "Ru": 20.4}}, "structure": {"cell": {"a": 6.305}, "sites": [["Hf", "4a", 0, 0, 0], ["Ti", "4b", 0.5, 0.5, 0.5], ["Ru", "8c", 0.25, 0.25, 0.25]], "relaxed_in": "r²SCAN", "starting_structure": "a calculated one from the Alexandria database"}, "ground_state": {"method": "r²SCAN", "program": "our DFT code", "energy_above_hull_meV_per_atom": 35, "magnetic_order": "none"}, "run_times": {"this_property": ["Our DFT code, r²SCAN single point with Bader charges (4 atoms, 15×15×15 k-mesh): 14 s on 4 vCPUs (AMD EPYC)."]}}